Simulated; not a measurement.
{"formula": "Rb2ThF6", "space_group": "P-62m", "property": "electric field gradients and quadrupole couplings", "method": {"name": "r²SCAN", "program": "dft", "known_error": "In our tests on 74 crystals, 83 quadrupole couplings of various elements lay typically 10% from the measured ones, and within 25% four times in five, though small ones can be far off."}, "notes": ["The gradients are for atoms at rest. Vzz is the tensor's principal value of largest size. A coupling is the size of eQVzz/h, for the isotope's tabulated quadrupole moment Q (Stone, IAEA, INDC(NDS)-0833, 2021). A site's number counts its element's sites in the structure's order.", "Spin–orbit coupling is left out, which can move the gradients at and beside Th. In our tests it moved some heavy elements' by next to nothing, and Bi's in Bi₂Se₃ by over half.", "We haven't compared a gradient at Th with measurement, so the known error doesn't cover it.", "The remaining notes are on the crystal's structure and ground state.", "The gap of a halide in r²SCAN is typically 25 to 35% too narrow, by our tests."], "caution": "Some of these results are doubtful; see the notes after them.", "values": {"sites": {"Rb": {"Vzz_1e21_V_per_m2": 5.23, "asymmetry": 0.0, "Vzz_axis": "along c", "isotope": "87Rb", "quadrupole_coupling_size_MHz": 16.9, "highest_NQR_line_MHz": 8.45}, "Th": {"Vzz_1e21_V_per_m2": -6.83, "asymmetry": 0.0, "isotope": "229Th", "quadrupole_coupling_size_MHz": 514, "highest_NQR_line_MHz": 154}, "F1": {"Vzz_1e21_V_per_m2": -4.52, "asymmetry": 0.46}, "F2": {"Vzz_1e21_V_per_m2": 2.82, "asymmetry": 0.86}}}, "structure": {"cell": {"a": 6.854, "c": 3.837}, "sites": [["Rb", "2c", "1/3", "2/3", 0], ["Th", "1b", 0, 0, 0.5], ["F", "3f", 0.2201, 0, 0], ["F", "3g", 0.6657, 0, 0.5]], "relaxed_in": "r²SCAN", "starting_structure": "a measured one from the Crystallography Open Database"}, "ground_state": {"method": "r²SCAN", "program": "dft", "energy_above_hull_meV_per_atom": 0, "magnetic_order": "none"}, "notes_on_the_results": {"notes": ["Where the asymmetry is near 1, Vzz's sign and axis say little."]}, "run_times": {"this_property": ["r²SCAN single point with electric field gradients (9 atoms, 360 k-points): 8 s on 4 vCPUs (AMD EPYC)."]}}